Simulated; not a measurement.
{"formula": "RbAgMnCl4", "space_group": "P2_1/m", "property": "refractive index and optical absorption", "method": {"name": "r²SCAN+U+rVV10 by independent particles, moved to HSE06's gap, without excitons, local fields, phonons or spin–orbit coupling", "program": "dft", "known_error": "We have no test on magnets, and in our tests on 54 other crystals with direct gaps over 1.2 eV, it missed the refractive index measured below the gap by 3% on average."}, "notes": ["In a magnet one shift for all transitions is crude, and those within an ion's own shell, which colour many such crystals, are missing.", "The onsets share the error of HSE06's gap. We have no test on such salts of divalent manganese, and in our tests on ten ionic halides without moments, to which it gave 4 to 6 eV, HSE06 was 1.1 to 2.6 eV narrower than the measured band gap.", "The remaining notes are on the crystal's structure and ground state.", "In our tests on five chlorides and bromides, the gap in r²SCAN with a U was up to 1.5 eV too narrow.", "r²SCAN+U+rVV10 can choose the wrong magnetic order, or give one to a crystal that really has none."], "structure": {"cell": {"a": 6.255, "b": 6.993, "c": 8.875, "beta": 105.9}, "sites": [["Rb", "2e", 0.2614, 0.25, 0.442], ["Ag", "2e", 0.3279, 0.25, 0.9744], ["Mn", "2e", 0.729, 0.25, 0.829], ["Cl", "2e", 0.8486, 0.25, 0.6009], ["Cl", "2e", 0.9837, 0.25, 0.077], ["Cl", "4f", 0.4565, -0.0007, 0.7852]], "relaxed_in": "r²SCAN+U+rVV10 (U = 1.7 eV on Mn)", "starting_structure": "a calculated one from the Alexandria database"}, "values": {"refractive_index_at_long_wavelengths": 1.74, "electronic_permittivity": 3.04, "refractive_index_at_589_nm": 1.77, "refractive_index_at_589_nm_by_polarisation": {"along b": 1.75, "at 39° from a": 1.76, "at 23° from c": 1.8}, "birefringence_at_long_wavelengths": 0.04, "birefringence_at_589_nm": 0.042, "abbe_number": 38, "onset_of_direct_absorption_at_1_per_μm_eV": 4.8, "onset_above_band_gap_eV": 0.39, "onset_of_direct_absorption_at_10_per_μm_eV": 5.74, "direct_absorption_at_589_nm_per_μm": 0, "efficiency_of_an_ideal_solar_cell_0.5_μm_thick_by_direct_absorption_percent": 0.0}, "ground_state": {"method": "r²SCAN+U+rVV10", "program": "dft", "energy_above_hull_meV_per_atom": 73, "magnetic_order": "antiferromagnetic"}, "notes_on_the_results": {"notes": ["Every transition is moved up by 0.94 eV, which makes the least direct gap 4.42 eV, as in HSE06. That is also its band gap.", "The transition across r²SCAN+U+rVV10's least direct gap, at Γ, is weak: its Kane energy 2|p|²/m is 0.11 eV, as a mean over polarisations. The first transition at that point whose mean Kane energy is 1 eV or more lies 0.59 eV higher.", "Direct absorption that is under 1 per μm, but can still matter in a thick piece, begins at the least direct gap of 4.42 eV.", "Some polarisation reaches 1 per μm at 4.69 eV, and at 5.04 eV all of them do, a spread of 0.35 eV. The first polarisation lies at 11° from a and the last perpendicular to the ab plane, 77° apart.", "Up to 11 eV, the mean ε₂, smoothed by 0.1 eV, has peaks of 1.3 at 6.1 eV and 4.2 at 9.5 eV."]}, "run_times": {"this_property": ["HSE06 single point with band energies (14 atoms, 18 k-points, bands at 7 k-points, spin-polarised): 44 s on 16 vCPUs (Intel Xeon).", "r²SCAN+U+rVV10 single point with independent-particle optics (14 atoms, 120 k-points, 60-point k-mesh for the optics, 149 bands, k·p interpolation between the k-points, spin-polarised): 54 s on 16 vCPUs (AMD EPYC).", "r²SCAN+U+rVV10 single point with independent-particle optics (14 atoms, 120 k-points, 1 k-point for the optics, 40 empty bands, spin-polarised): 77 s on 16 vCPUs (Intel Xeon).", "Together these used 47 vCPU-minutes."]}}